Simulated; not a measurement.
{"formula": "Ca8ZnCo3Si8O28", "space_group": "P-4", "property": "band gap", "method": {"name": "HSE06, without phonons or spin–orbit coupling", "program": "dft", "known_error": "In our tests on 44 magnetic insulators of 3d metals, HSE06 missed the measured gap, mostly an edge of absorption, by 0.7 eV on average, and was usually too wide."}, "notes": ["Whether the gap is direct is left open, since the calculated cell is nearly 2 copies of a smaller one, whose bands it folds together.", "Excitations within a partly filled d shell can absorb light far below this gap.", "The remaining notes are on the crystal's structure and ground state.", "r²SCAN+U can choose the wrong magnetic order, or give one to a crystal that really has none."], "caution": "The crystal's structure or ground state is in some doubt; see the notes after the results.", "structure": {"cell": {"a": 11.067, "c": 5.001}, "sites": [["Ca", "4h", 0.0811, 0.2497, 0.4976], ["Ca", "4h", 0.2502, 0.5813, 0.5005], ["Zn", "1a", 0, 0, 0], ["Co", "1c", 0.5, 0.5, 0], ["Co", "2g", 0, 0.5, -0.0007], ["Si", "4h", 0.109, 0.7507, 0.0675], ["Si", "4h", 0.2499, 0.3907, 0.9297], ["O", "4h", 0.0518, 0.6347, 0.2223], ["O", "4h", 0.0515, 0.8668, 0.221], ["O", "4h", 0.1079, 0.75, 0.748], ["O", "4h", 0.1342, 0.4481, 0.7747], ["O", "4h", 0.2491, 0.2497, 0.8155], ["O", "4h", 0.25, 0.3931, 0.249], ["O", "4h", 0.3663, 0.4469, 0.7749]], "relaxed_in": "r²SCAN+U (U = 2.3 eV on Co)", "starting_structure": "a calculated one from the Materials Project"}, "values": {"band_gap_eV": 4.44, "gap_type": null, "least_direct_gap_eV": null, "sizes_of_the_largest_moments_within_atomic_spheres_μB": {"Co": 2.51}}, "ground_state": {"method": "r²SCAN+U", "program": "dft", "energy_above_hull_meV_per_atom": 13, "band_gap_eV": 3.64, "magnetic_order": "ferrimagnetic", "kind_of_order_is_decided_in_this_method": false}, "notes_on_the_results": {"notes": ["The remaining notes are on the crystal's structure and ground state.", "The magnetic order is undecided, since the lowest states are too close to rank with confidence."]}, "run_times": {"this_property": ["HSE06 single point with band energies (48 atoms, 8 k-points, bands at 2 k-points, spin-polarised): 2.1 min on 16 vCPUs (AMD EPYC)."]}}